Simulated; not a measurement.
{"fragment": "HI", "formula": "HI", "covered_by": "Si*, 18 in the cell, or 15.6 a nm²", "face": "NiSi₂(111)", "about": "Part of a network of reactions for the thermal atomic layer deposition of NiSi2 on itself. The slab was cut from the crystal at rev-vdW-DF2's lattice (a = 5.437 Å), and is 10.9 Å thick, with its lowest 50% of atoms held and Si outermost. In rev-vdW-DF2 it had the lowest surface energy of 18 endings of 9 low-index faces that aren't polar, each in its smallest cell, at chemical potentials midway between those of the film's equilibria with its two neighbouring solids. In rev-vdW-DF2's tests of this slab with Cl, CO and an adatom, a finer k-mesh than the energies' moved an energy of adsorption by up to 0.02 eV (2.5%), a wider cell (where the site was the same) by 0.009 eV (1.1%), and more held layers by 0.01 eV (1.2%), where the percentages are of those energies' mean size.", "method": "Plane-wave PAW DFT in our DFT code. rev-vdW-DF2 made the structures and vibrations, from starts that learned potentials proposed, and r²SCAN+rVV10, optB88-vdW and RPBE are single points on those structures. optB88-vdW is close kin to rev-vdW-DF2, so their agreement shows little. RPBE has no dispersion, so it binds large fragments too weakly, to the slab and to each other. A star marks what is adsorbed. Energies are electronic, with no zero-point energy unless they say so. PET-MAD ran with D3 dispersion. The slab is Ni36Si72, with its lowest 54 atoms held, in a cell of 1.15 nm² by 30 Å, with a dipole correction. Its k-mesh is 2×2 shifted for structures and 3×3 shifted for energies, which are extrapolated from a Gaussian smearing of 0.2 eV. Each energy had a search for lower electronic states. rev-vdW-DF2's also tested for a magnet, and the other methods have spin only where it found one. In a bond or a structure the slab's atoms are marked (s) and the layer's (l), and z is from the slab's highest atom under the layer alone. Atoms count as bonded within 1.22 times the sum of their covalent radii plus 0.1 Å, and hollows of different stacking aren't told apart. Wavenumbers are with the slab held still, so by the reduced mass the stretch of a bond to one of its atoms is too low, by up to about half where that atom is much the lighter. The layer is held still too, so the stretch of a heavy atom's bond to one of its light atoms can be several times too low. The layer serves as the surface. Its atoms stay near their places in the lowest arrangement found in which all touch the slab, and none of the slab's moves by over about 1.8 Å. Each energy is taken against that layer alone. Whatever the equation names is added to the whole layer. Whether such a layer would form, or last at a process's temperature, isn't tested here.", "the_layer_alone_in_rev-vdW-DF2": {"copies_by_their_bonds": {"Si to 1 Ni and 3 Si": 9, "Si to 1 Si": 9}, "contacts_of_bonding_length_between_copies": {"Si–Si": 27}}, "known_errors": ["Against 9 binding energies of H, O and small molecules on Ru, Rh and Ir, derived from measurements, the mean absolute error was 0.33 eV (29% of the mean size) in rev-vdW-DF2, 0.49 (43%) in r²SCAN+rVV10, 0.33 (29%) in optB88-vdW and 0.29 (25%) in RPBE. In rev-vdW-DF2, all of them were too strong. RPBE's error is mostly that of NH₃ and two alkanes, which it binds too weakly or not at all. In rev-vdW-DF2, 7 differences between them of over 0.2 eV (0.61 on average) were 25% off, and 100% had the right sign. So rev-vdW-DF2 missed our pass mark (0.2 eV and 25%, with differences under 50% off and 85% right in sign). Trends between faces are barely tested. No measured case had a halogen, a precursor or a large ligand, or was on Mo or a compound.", "That check is of clean faces. Among spectators only two values were checked, water's binding among O on Ru and CO's barrier to burning among O on Rh (with 0.44 of a layer, against the measured 0.5), and the mean absolute error was 0.18 eV (20% of the mean size) in rev-vdW-DF2, 0.33 (37%) in r²SCAN+rVV10, 0.18 (21%) in optB88-vdW and 0.27 (30%) in RPBE. These are too few for a pass.", "A lower arrangement may exist. A fragment that is no step's reactant has seldom had such a start.", "Of 161 random states and tops on covered faces, a search twice as long from another seed found one lower by over 0.1 eV for 29 (18%), by 1.12 eV at most, and only a higher one for 25. It found one for 1 of the 2 that had none.", "In 14 random cases with no spin in the narrower cells, VASP's r²SCAN+rVV10 gave the saddles' heights over their two ends within 0.008 eV of this program's on average (1.0% of their mean size), and 0.04 eV at worst."], "search": "The learned potential PET-MAD relaxed 32 starts, and then 16 changes to the lowest. Another learned potential relaxed the lowest again, with more starts. DFT relaxed 4 of the proposed structures.", "reaction": "HI(g) → HI*", "its_energy_eV": {"covered": {"rev-vdW-DF2": -0.24, "r²SCAN+rVV10": -0.24, "optB88-vdW": -0.28, "RPBE": 0.1, "range": "0.38 eV, 177% of their mean size (0.04 eV without RPBE)", "signs": "differ, but only by RPBE's"}, "clean": {"rev-vdW-DF2": -0.28, "r²SCAN+rVV10": -0.27, "optB88-vdW": -0.32, "RPBE": 0.07}}, "rise_from_the_clean_face_eV": {"rev-vdW-DF2": 0.04, "r²SCAN+rVV10": 0.03, "optB88-vdW": 0.04, "RPBE": 0.03, "range": "0.01 eV, of values near zero (0.01 eV without RPBE)", "signs": "too near zero to tell"}, "in_rev-vdW-DF2": {"bonded": "no bond to the slab", "bonded_on_the_clean_face": "no bond to the slab", "bonds_to_the_slab_Å": "none, and the nearest contact is 3.44 Å", "own_bonds_Å": {"I1–H2": 1.65}, "bader_charge_e": -0.03, "bader_charges_e": {"I1": 0.04, "H2": -0.07}, "work_function_eV": {"the_layer_alone": 4.77, "with_it": 4.63}, "wavenumbers_cm-1": "9 14 32 168 188 2089", "structure_Å": "I1 0.00 0.00 5.68; H2 0.73 -0.34 7.11"}, "doubts": ["Some of these results are doubtful; see the notes after them."], "notes_on_the_results": {"doubts": ["In rev-vdW-DF2 3 of 4 starts of HI* didn't stay as they were. The lowest of those became H* + I*, 1.23 eV below the given state, which may be short-lived.", "In rev-vdW-DF2 3 of 5 starts of HI* on the clean face didn't stay as they were. The lowest of those became H* + I*, 1.34 eV below the given state, which may be short-lived."]}, "run_times": ["a search for a fragment's layers with the learned potential PET-MAD (129 atoms): 3,088 s on 16 vCPUs (AMD EPYC).", "anneals by molecular dynamics, and relaxations with a learned potential, and not DFT (126 atoms): 99 s on one shared H100.", "relaxations with a learned potential, and not DFT, 2 runs (126 to 128 atoms): 1 to 13 s each on one shared H100.", "rev-vdW-DF2 relaxation of a slab in our DFT code, 5 runs (126 to 128 atoms): 89 to 659 s each on 16 vCPUs (AMD EPYC, Intel Xeon).", "rev-vdW-DF2 single point on a slab in our DFT code, with a search for lower electronic states, 4 runs (126 to 128 atoms): 62 to 1,212 s each on 16 vCPUs (AMD EPYC, Intel Xeon).", "a search for a fragment's poses with the learned potential PET-MAD (128 atoms): 252 s on 16 vCPUs (Intel Xeon).", "r²SCAN+rVV10 single point on a slab in our DFT code, with a search for lower electronic states, 2 runs (126 to 128 atoms): 213 to 443 s each on 16 vCPUs (AMD EPYC, Intel Xeon).", "optB88-vdW single point on a slab in our DFT code, with a search for lower electronic states, 2 runs (126 to 128 atoms): 87 to 143 s each on 16 vCPUs (AMD EPYC, Intel Xeon).", "RPBE single point on a slab in our DFT code, with a search for lower electronic states, 2 runs (126 to 128 atoms): 53 to 63 s each on 16 vCPUs (AMD EPYC).", "rev-vdW-DF2 force constants of an adsorbate by finite differences in our DFT code (128 atoms): 446 s on 16 vCPUs (Intel Xeon)."]}